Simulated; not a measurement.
{"formula": "Mn(SO4)2·2H2O", "space_group": "P-1", "property": "orbital make-up of the electronic states", "method": {"name": "r²SCAN+U+rVV10 (U = 1.7 eV on Mn), with Löwdin's projections of the states", "program": "our DFT code", "known_error": "In our tests on eleven compounds of Cr to Ni, VASP's U, which acts on other orbitals than our DFT code's, gave the d states 1 to 9 points more of the valence edge, in one made the lowest empty state another band's, and moved the d states' centre up by up to 0.4 eV and the anion's p down by up to 0.6 in the five where those were compared, while another choice of orbitals often changes a share by 10 to 60% of itself."}, "notes": ["Our DFT code projects the states on free atoms' orbitals, made orthogonal by Löwdin's method, and our own script averages over energy, so counts and shares are approximate.", "A shell's centre is the mean energy of the middle 80% of its filled states, over all its element's atoms, and its marks are the means around their 10% and 90% points. Its count includes its share of the bonds, so a formally empty shell has one too.", "What a shell has below the lowest energy that is counted, as in the 2s bands of N, O and F, is left out, so its count can be short.", "Energies are from the valence-band top, and states are counted down to −12 eV. A shell may have gaps between its marks, so its centre is a mean and needn't be a level. Weight in a distant band can pull a mark far out, and the centre too.", "The U lowers the filled states of the shell that it acts on and raises the empty ones, so these figures depend on its size.", "The shares of the highest filled and the lowest empty state are means over any states that are degenerate with them. Those within 0.3 eV can differ, since a flatter band nearby can outweigh that state.", "The rest of the states lies in shells that aren't named, such as most elements' outer s, or in no orbital, as between the atoms. Most metals' empty p shells aren't projected on, so their neighbours' counts and shares take in part of that weight.", "The remaining notes are on the crystal's structure and ground state.", "In our tests on oxides, the gap in r²SCAN with a U missed measured ones by 0.5 eV on average, and was about as often too wide as too narrow.", "r²SCAN+U+rVV10 can choose the wrong magnetic order, or give one to a crystal that really has none."], "caution": "The crystal's structure or ground state is in some doubt; see the notes after the results.", "structure": {"cell": {"a": 5.369, "b": 7.218, "c": 9.688, "alpha": 68.57, "beta": 83.7, "gamma": 71.63}, "sites": [["Mn", "2i", 0.0171, 0.488, 0.2526], ["H", "2i", 0.2465, 0.1697, 0.9153], ["H", "2i", 0.2898, 0.1811, 0.7451], ["H", "2i", 0.2805, 0.1008, 0.3641], ["H", "2i", 0.4231, 0.2249, 0.2249], ["S", "2i", 0.1295, 0.7441, 0.4172], ["S", "2i", 0.1496, 0.7396, 0.9242], ["O", "2i", 0.1075, 0.1127, 0.0808], ["O", "2i", 0.1385, 0.1234, 0.609], ["O", "2i", 0.1566, 0.5665, 0.5668], ["O", "2i", 0.1835, 0.6495, 0.8022], ["O", "2i", 0.1823, 0.5507, 0.0669], ["O", "2i", 0.2117, 0.6291, 0.3076], ["O", "2i", 0.2714, 0.2602, 0.8118], ["O", "2i", 0.3253, 0.8456, 0.4102], ["O", "2i", 0.3081, 0.2396, 0.3108], ["O", "2i", 0.3694, 0.8212, 0.909]], "relaxed_in": "r²SCAN+U+rVV10 (U = 1.7 eV on Mn)", "starting_structure": "a calculated one from the Alexandria database"}, "values": {"filled_shells": {"Mn 3d": {"electrons_per_atom": 4.8, "centre_eV": -4.35, "lower_mark_eV": -7.2, "upper_mark_eV": -1.5}, "H 1s": {"electrons_per_atom": 0.4, "centre_eV": -7.33, "lower_mark_eV": -8.7, "upper_mark_eV": -4.6}, "S 3p": {"electrons_per_atom": 1.2, "centre_eV": -6.0, "lower_mark_eV": -7.9, "upper_mark_eV": -2.9}, "O 2p": {"electrons_per_atom": 4.9, "centre_eV": -3.22, "lower_mark_eV": -7.5, "upper_mark_eV": -0.5}}, "shares_within_0.3_eV_of_the_valence_band_top_percent": {"O 2p": 97, "Mn 3d": 2, "the rest": 1}, "shares_within_0.3_eV_of_the_conduction_band_bottom_percent": {"Mn 3d": 51, "O 2p": 41, "S 3p": 1, "the rest": 7}, "shares_of_the_highest_filled_state_percent": {"O 2p": 95, "Mn 3d": 4, "the rest": 1}, "shares_of_the_lowest_empty_state_percent": {"Mn 3d": 53, "O 2p": 37, "S 3p": 1, "H 1s": 1, "the rest": 8}, "other_spins_edge_below_the_valence_band_top_eV": 0.07, "other_spins_edge_above_the_conduction_band_bottom_eV": 0.83, "top_and_bottom_have_opposite_spins": false}, "ground_state": {"method": "r²SCAN+U+rVV10", "program": "our DFT code", "energy_above_hull_meV_per_atom": 16, "magnetic_order": "ferromagnetic", "kind_of_order_is_decided_in_this_method": false}, "notes_on_the_results": {"notes": ["The remaining notes are on the crystal's structure and ground state.", "The magnetic order is undecided, since the lowest states are too close to rank with confidence."]}, "run_times": {"this_property": ["Our DFT code, r²SCAN+U+rVV10 single point with density of states (34 atoms, 60 k-points, 594-point k-mesh for the density of states, spin-polarised): 5.0 min on 16 vCPUs (Intel Xeon)."]}}